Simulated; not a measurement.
{"formula": "SrCa2N2", "space_group": "P-3m1", "property": "lattice thermal conductivity", "of": {"temperature_K": 300}, "method": {"name": "the phonons' Boltzmann equation with three-phonon, four-phonon and isotope scattering, and wave-like tunnelling between branches, on forces from r²SCAN", "program": "The DFT code, phono3py 4.13 and FourPhonon 1.3, with our own scripts for the force constants", "known_error": "In our test of r²SCAN near 300 K on 7 crystals with such strongly damped phonons, it was typically a factor of 1.4 from the measured value, and mostly too low."}, "notes": ["The crystal is taken as perfectly ordered, and any mixing of its elements on one kind of site, as in a solid solution, would usually lower the conductivity, and greatly if their masses differ widely.", "The conductivity is a mean over directions, for the perfect lattice as it is at 0 K, whether or not that survives to this temperature.", "The force constants were fitted to the forces in 114 randomly displaced supercells, with Born charges found by perturbation theory with r²SCAN.", "The strongest bonds set the cubic forces' share, which says little of a loosely held atom.", "The carriers' medians are weighted by the heat that each mode carries, and that of the free path needn't be the product of the other two. These medians follow whichever modes still carry the heat, so more scattering can raise them.", "Branches are counted from the lowest at each wavevector.", "The phonons' mesh has 2,601 wavevectors, and a listed mode's share of the heat is that of all its equivalent wavevectors together. The modes nearest Γ also stand for the longer waves that the mesh misses, so their shares, and those of the lowest frequencies, depend on the mesh. The four-phonon rates are sampled at random, so the lifetime and share of a mode that is scattered mostly that way can be far off.", "Tunnelling between branches is in the conductivity, and is left out of the shares of the heat and of the medians.", "Wavevectors q are in the reciprocal axes of the conventional cell.", "The remaining notes are on the crystal's structure and ground state.", "The gap in r²SCAN is typically 20 to 30% too narrow, by our tests."], "caution": "Some of these results are doubtful; see the notes after them.", "values": {"conductivity_W_per_m_K": 3.3, "conductivity_by_axis_W_per_m_K": {"a": 3.3, "b": 3.3, "c": 3.1}, "isotopically_pure_conductivity_W_per_m_K": 3.3, "conductivity_in_100_nm_grains_W_per_m_K": 2.8, "conductivity_by_axis_within_one_100_nm_grain_W_per_m_K": {"a": 2.9, "b": 2.9, "c": 2.7}, "frequency_below_which_heat_is_carried_in_100_nm_grains_cm-1": {"50%": 122, "90%": 341}, "percent_of_heat_by_the_lowest_three_branches_in_100_nm_grains": 46, "lattice_thermal_diffusivity_mm2_per_s": 1.7, "isochoric_heat_capacity_MJ_per_m3_K": 1.97, "heat_carriers": {"median_free_path_nm": 3.1, "median_speed_km_per_s": 3.2, "median_lifetime_ps": 1.1, "percent_of_heat_capacity_that_carries_half_the_heat": 5.4}, "frequency_below_which_heat_is_carried_cm-1": {"50%": 83, "90%": 318}, "percent_of_heat_by_frequency_cm-1": {"0 to 50": 29, "50 to 100": 25, "100 to 150": 7, "150 to 200": 9, "200 to 250": 11, "250 to 300": 7, "300 to 350": 3, "350 to 400": 2, "400 to 450": 2, "over 450": 4}, "percent_of_heat_by_branch": {"1": 15, "2": 21, "3": 18, "4": 7, "5": 3, "6": 4, "7 to 15": 32}, "modes_that_carry_the_most_heat": [{"branch": 3, "at": "q = (1/17, 0, 0)", "equivalent_wavevectors": 6, "frequency_cm-1": 36, "speed_km_per_s": 6.6, "lifetime_ps": 23, "percent_of_heat": 6.4}, {"branch": 1, "at": "q = (1/17, 0, 0)", "equivalent_wavevectors": 6, "frequency_cm-1": 18, "speed_km_per_s": 4.0, "lifetime_ps": 21, "percent_of_heat": 2.2}, {"branch": 2, "at": "q = (1/17, 0, 1/9)", "equivalent_wavevectors": 6, "frequency_cm-1": 35, "speed_km_per_s": 4.3, "lifetime_ps": 21, "percent_of_heat": 2.1}, {"branch": 3, "at": "q = (0, 1/17, 1/9)", "equivalent_wavevectors": 6, "frequency_cm-1": 52, "speed_km_per_s": 6.3, "lifetime_ps": 9.5, "percent_of_heat": 2.1}, {"branch": 2, "at": "q = (1/17, 1/17, 1/9)", "equivalent_wavevectors": 12, "frequency_cm-1": 36, "speed_km_per_s": 5.1, "lifetime_ps": 8.3, "percent_of_heat": 1.9}, {"branch": 1, "at": "q = (1/17, 0, 1/9)", "equivalent_wavevectors": 6, "frequency_cm-1": 22, "speed_km_per_s": 4.1, "lifetime_ps": 19, "percent_of_heat": 1.7}, {"branch": 2, "at": "q = (1/17, 1/17, 0)", "equivalent_wavevectors": 6, "frequency_cm-1": 45, "speed_km_per_s": 4.4, "lifetime_ps": 17, "percent_of_heat": 1.6}, {"branch": 2, "at": "q = (1/17, 0, 0)", "equivalent_wavevectors": 6, "frequency_cm-1": 19, "speed_km_per_s": 4.0, "lifetime_ps": 15, "percent_of_heat": 1.5}], "heat_capacity_weighted_anharmonic_linewidth_percent_of_frequency": 5.3, "cubic_forces_at_classical_thermal_displacements_percent_of_harmonic": 17, "four_phonon_percent_of_heat_carrying_phonons_scattering": 28, "tunnelling_percent_of_conductivity": 11}, "structure": {"cell": {"a": 3.973, "c": 6.75}, "sites": [["Sr", "1a", 0, 0, 0], ["Ca", "2d", "1/3", "2/3", 0.3515], ["N", "2d", "1/3", "2/3", 0.7442]], "relaxed_in": "r²SCAN", "starting_structure": "a calculated one from the Alexandria database"}, "ground_state": {"method": "r²SCAN", "program": "dft", "energy_above_hull_meV_per_atom": 37, "magnetic_order": "none"}, "notes_on_the_results": {"notes": ["The conductivity would be 44% higher without four-phonon scattering, and unchanged in the relaxation-time approximation.", "Our own correction for the longest sound waves, which phono3py's mesh samples poorly, gives 7% of the conductivity.", "The grains' walls are taken to scatter every phonon. The conductivity in grains includes 0.34 W/(m K) of tunnelling, which was calculated again with the walls' scattering added to the modes' widths. The values by axis within one grain include tunnelling.", "Tunnelling isn't calculated again for the mean values without four-phonon scattering and with one isotope of each element, but is held at 0.34 W/(m K).", "By the fitted force constants, the lowest optical mode at Γ is 88 cm⁻¹, moving the atoms mostly perpendicular to c, with 55% of its kinetic energy on Sr, 30% on Ca and 15% on N; and the lowest mode of the waves that double the cell, at L, is 33 cm⁻¹, moving the atoms mostly perpendicular to c, with 70% of its kinetic energy on Sr and 23% on Ca. Under 40 cm⁻¹ the fit can be off by tens of cm⁻¹, and can hide a weak instability. A mode can be low because its atoms are heavy, so these shares needn't show which atom is held most loosely.", "At 300 K its phonons are strongly damped. Heat then also shifts their frequencies, which is left out, and can change the value by a third or more.", "A separate calculation of its harmonic spectrum, by frozen waves, found no imaginary mode at its own wavevectors."]}, "run_times": {"this_property": ["Drawing of randomly displaced supercells: 1 s on 4 vCPUs (AMD EPYC).", "r²SCAN single point, 116 runs: from 4 s (20 atoms, 6 k-points) to 19 s (30 atoms, 2×2×2 k-mesh) on 4 vCPUs (AMD EPYC), summing to 23 min.", "r²SCAN single point, 2 runs (30 atoms, 18 k-points): 8 to 12 s each on 16 vCPUs (AMD EPYC).", "r²SCAN DFPT permittivity and Born charges with their ground state (5 atoms, 196 k-points, further k-points of its own for the field's response): 18 s on 4 vCPUs (AMD EPYC).", "phono3py and FourPhonon, phonon Boltzmann transport with three-phonon scattering and randomly sampled four-phonon processes, after a fit of force constants to given forces (5 atoms, 2,601 three-phonon q-points): 3.1 min on 16 vCPUs (AMD EPYC).", "Together these used 2.5 vCPU-hours."]}}